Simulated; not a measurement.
{"formula": "NiGaGe", "space_group": "R-3m", "property": "plasma frequency and Fermi velocity", "method": {"name": "r²SCAN", "program": "The DFT code and BoltzTraP2 26.3.1", "known_error": "In our tests on 28 metals, its plasma frequencies missed the measured ones by 13% in the median and were mostly too high, most of all in the magnets Fe and FeSn, at 1.7 and 2.6 times the measured."}, "notes": ["BoltzTraP2 interpolated the bands from 663 irreducible k-points. The sums over the Fermi surface are at 300 K, without spin–orbit coupling. The plasma frequency is Drude's, unscreened. All electrons are taken to have one mean free path λ, which isn't calculated. Correlations that make electrons heavier are left out."], "caution": "The crystal's structure or ground state is in some doubt; see the notes after the results.", "structure": {"cell": {"a": 3.986, "c": 19.444}, "sites": [["Ni", "6c", 0, 0, 0.2466], ["Ga", "6c", 0, 0, 0.3731], ["Ge", "6c", 0, 0, 0.1217]], "relaxed_in": "r²SCAN", "starting_structure": "a calculated one from the Alexandria database"}, "values": {"plasma_frequency_eV": 7.06, "rms_fermi_velocity_1e5_m_per_s": 9.56, "resistivity_times_mean_free_path_1e-16_ohm_m2": 9.77, "lowest_plasma_frequency_eV": 6.76, "highest_plasma_frequency_eV": 7.2, "resistivity_times_mean_free_path_along_best_axis_1e-16_ohm_m2": 9.28, "resistivity_times_mean_free_path_along_worst_axis_1e-16_ohm_m2": 10.9}, "ground_state": {"method": "r²SCAN", "program": "dft", "energy_above_hull_meV_per_atom": 40, "magnetic_order": "none"}, "notes_on_the_results": {"notes": ["The plasma frequency is 7.20 eV in the ab plane and 6.76 along c, with a root mean square of 7.06. On their own k-mesh, these sums have 0.31 states per eV and atom at the Fermi level.", "The resistivity times λ is 9.28 × 10⁻¹⁶ Ω m² in the ab plane and 10.9 along c, with a harmonic mean of 9.77.", "The remaining notes are on the crystal's structure and ground state.", "Another structure of this formula, one from OQMD in space group F-43m, lies 10 meV per atom below the crystal."]}, "run_times": {"this_property": ["r²SCAN single point with band energies, 4 runs (6 atoms, 500 k-points): from 13 s (bands at 98 k-points) to 28 s (bands at 320 k-points) on 4 vCPUs (AMD EPYC), summing to 82 s.", "r²SCAN single point with band energies (6 atoms, 500 k-points, bands at 663 k-points): 8 s on 16 vCPUs (AMD EPYC).", "BoltzTraP2, band interpolation and Boltzmann transport, 3 runs (6 atoms, 6 bands): from 15 s (98 irreducible k-points) to 18 s (266 irreducible k-points) on 4 vCPUs (Intel Xeon), summing to 49 s.", "Together these used 11 vCPU-minutes."]}}